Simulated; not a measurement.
{"formula": "Co2Rh4Ir3", "space_group": "C2/m", "property": "magnetic ground state among collinear orders", "method": {"name": "r²SCAN", "program": "dft", "known_error": "On metals of V to Ni other than oxides and halides in our tests, it told rightly whether a magnet has a net moment or is an antiferromagnet in 82 of 96, made strong magnets' net moments 14% too large on average, and gave moments to 13 of 22 that have no magnetic order. Its competing phases and elements may have used any of our builds. Put on one zero, their energies agreed within 0.13 meV per atom in nine of ten, but about one magnetic run in fifty ended in another state."}, "notes": ["The moments are spins alone, and a site's is that within a sphere whose radius is about 0.4 of its atom's shortest bond.", "A label such as Rh1 counts that element's sites, in the structure's order.", "The values with spin–orbit coupling rest on a further run, with no atom moved and the spins started along c. All the others leave it out.", "r²SCAN puts the magnetic metals Cr, Fe and Co too low in energy beside many of their compounds, so one that has been made can seem unstable, most of all where that element is among its competing phases.", "Plain r²SCAN's moments in the antiferromagnetic metals that we tested were about right where the measured ones are large, but 1 to 2 μB too high where those are about 2 μB or less. Plain r²SCAN also gives moments, small or large, to many metals that have no magnetic order."], "caution": "Some of these results are doubtful; see the notes after them.", "structure": {"cell": {"a": 11.4, "b": 3.778, "c": 5.915, "beta": 109.03}, "sites": [["Co", "4i", 0.3374, 0, 0.9975], ["Rh", "4i", 0.2234, 0, 0.3228], ["Rh", "4i", 0.446, 0, 0.6662], ["Ir", "2a", 0, 0, 0], ["Ir", "4i", 0.1145, 0, 0.6775]], "relaxed_in": "r²SCAN", "starting_structure": "a calculated one from the Alexandria database"}, "values": {"magnetic_order": "antiferromagnetic", "kind_of_order_is_decided_in_this_method": true, "net_moment_μB_per_formula_unit": 0.0, "site_moments_μB": {"Co": [2.1, -2.1], "Rh1": [0.38, -0.38], "Ir2": [0.27, -0.27]}, "with_spin_orbit": {"sizes_of_spin_moments_μB": {"Co": 2.07, "Rh": {"from": 0.03, "to": 0.37}, "Ir": {"from": 0.0, "to": 0.24}}}, "without_it_on_the_same_k_points": {"sizes_of_spin_moments_μB": {"Co": 2.09, "Rh": {"from": 0.02, "to": 0.39}, "Ir": {"from": 0.0, "to": 0.27}}}, "list_of_orders": [{"order": "the ground state's order (spins opposed in none of the Co–Co pairs at 2.65 Å, none at 3.78 Å, all at 3.82 Å, none at 5.90 Å, 1/3 at 5.94 Å, none at 5.97 Å and all at 5.98 Å)", "energy_meV_per_magnetic_atom": -47}, {"order": "spins opposed in none of the Co–Co pairs at 2.65 Å, none at 3.78 Å, all at 3.82 Å, all at 5.90 Å, 2/3 at 5.94 Å, none at 5.97 Å and all at 5.98 Å", "energy_meV_per_magnetic_atom": -28}, {"order": "spins opposed in none of the Co–Co pairs at 2.65 Å, none at 3.78 Å, none at 3.82 Å, all at 5.90 Å, all at 5.94 Å, none at 5.97 Å and none at 5.98 Å", "energy_meV_per_magnetic_atom": -23}, {"order": "spins opposed in half of the Co–Co pairs at 2.65 Å, all at 3.78 Å, none at 3.82 Å, half at 5.90 Å, none at 5.94 Å, half at 5.97 Å and half at 5.98 Å", "energy_meV_per_magnetic_atom": -1.1}, {"order": "parallel spins", "energy_meV_per_magnetic_atom": 0}, {"order": "spins opposed in all of the Co–Co pairs at 2.65 Å, none at 3.78 Å, all at 3.82 Å, all at 5.90 Å, 1/3 at 5.94 Å, all at 5.97 Å and none at 5.98 Å", "energy_meV_per_magnetic_atom": 3.0}]}, "ground_state": {"method": "r²SCAN", "program": "dft", "energy_above_hull_meV_per_atom": 50}, "notes_on_the_results": {"notes": ["By their coarse meshes of k-points, the list's energies can be several meV off.", "Spins are parallel out to 2.75 Å, and opposed in all of the Co–Co pairs at 3.70 Å and in none at 3.78 Å. The spins form (100) layers 1.9 to 3.5 Å apart, two up and two down.", "This is the lowest state found from 14 collinear starts. The list's distances and energies, per Co, are from rougher runs with fewer k-points, on the structure relaxed from parallel spins. With the two compared states relaxed and with the full k-points, this state lies 71 meV per Co below parallel spins. The list leaves out further states, from +6.3 up."]}}